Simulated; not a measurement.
{"material": "amorphous As₃₃Ag₁₇S₅₀", "nominal_atomic_percent": {"Ag": 17.0, "As": 33.0, "S": 50.0}, "how_its_cells_were_made": "The learned potential PET-MAD-S 1.6 cooled 6 melts of about 100 atoms (starting temperature 1100 to 1300 K) at 12 to 15 K/ps, under 1 GPa and with its pressure corrected to DFT's, to 45% of their starting temperature, and then to 300 K in a few ps. VASP, in r²SCAN+rVV10 without spin, then relaxed each glass's atoms and volume at 0 K. The melts were cooled under a load, which was chosen to bring six trial glasses near their measured densities. So fast a quench leaves more disorder than a real glass has, and the composition may really crystallise or unmix.", "cell": "Number 3 of 6. One cell's values scatter about the glass's.", "atoms_in_the_cell": {"Ag": 17, "As": 33, "S": 50}, "structure": {"method": "A learned potential's quench, last relaxed in r²SCAN+rVV10 by our DFT code.", "cubic_cell_side_angstrom": 13.186, "positions_angstrom": {"Ag": [[9.79, 8.23, 8.03], [1.78, 6.8, 2.37], [11.19, 6.68, 2.13], [4.47, 3.7, 12.63], [10.08, 5.5, 6.79], [12.16, 3.73, 9.67], [7.37, 11.17, 9.39], [4.72, 5.07, 2.4], [2.35, 3.27, 8.62], [12.26, 10.31, 6.7], [9.05, 7.71, 3.93], [11.26, 0.5, 2.84], [3.3, 0.46, 10.12], [2.71, 8.09, 9.16], [3.74, 4.04, 6.07], [1.11, 10.19, 10.63], [5.43, 9.05, 3.47]], "As": [[10.37, 12.91, 6.13], [12.57, 1.89, 6.88], [6.24, 5.28, 9.05], [5.28, 0.02, 11.77], [10.6, 12.84, 9.94], [0.65, 2.39, 11.89], [12.78, 7.4, 5.16], [8.16, 0.26, 0.19], [10.81, 4.51, 12.04], [0.46, 4.07, 4.36], [7.72, 12.47, 3.76], [5.6, 1.87, 8.39], [12.21, 7.87, 11.65], [1.54, 1.65, 1.98], [10.2, 2.74, 7.32], [2.41, 10.57, 4.13], [2.72, 7.68, 5.95], [6.06, 7.37, 6.22], [5.97, 1.53, 0.45], [9.64, 10.08, 1.81], [8.67, 3.68, 3.94], [8.67, 5.93, 11.57], [4.43, 11.39, 6.79], [3.59, 8.08, 0.11], [10.57, 3.07, 0.88], [0.05, 11.36, 1.76], [13.09, 6.84, 9.49], [10.55, 9.97, 11.05], [5.27, 1.83, 3.98], [1.39, 12.65, 4.96], [5.04, 10.21, 10.6], [0.8, 1.04, 9.82], [6.72, 6.55, 1.49]], "S": [[4.35, 8.03, 11.08], [3.78, 1.57, 7.15], [10.86, 8.49, 5.7], [3.1, 6.01, 7.41], [7.52, 10.86, 2.17], [3.75, 7.07, 4.05], [8.74, 1.29, 6.38], [4.35, 2.91, 10.08], [2.56, 1.9, 13.13], [4.54, 11.33, 4.41], [0.85, 12.0, 6.98], [5.7, 8.49, 0.97], [10.3, 1.93, 9.44], [12.82, 12.43, 10.45], [11.76, 5.39, 4.53], [1.26, 4.19, 10.78], [12.49, 2.14, 4.58], [9.33, 4.65, 1.95], [8.72, 9.15, 10.24], [9.35, 11.35, 4.89], [8.89, 0.82, 2.55], [3.21, 11.19, 9.73], [7.33, 0.11, 10.9], [6.59, 3.38, 2.92], [3.25, 5.88, 0.48], [4.39, 8.92, 7.15], [6.74, 5.4, 12.74], [12.16, 6.03, 13.02], [0.29, 8.8, 8.54], [0.32, 3.87, 7.26], [8.13, 4.42, 10.0], [7.25, 8.93, 5.28], [13.02, 0.35, 0.96], [10.23, 11.07, 12.98], [9.1, 7.95, 1.41], [10.09, 11.66, 8.05], [13.06, 8.15, 3.05], [9.23, 2.05, 12.54], [0.59, 8.93, 12.69], [5.05, 0.4, 2.14], [2.31, 11.2, 1.95], [6.47, 11.92, 7.18], [10.98, 6.12, 9.08], [3.52, 3.18, 3.74], [0.52, 3.71, 2.01], [6.4, 3.8, 7.33], [7.27, 7.12, 8.13], [8.24, 5.54, 5.06], [5.16, 11.13, 12.69], [12.68, 11.78, 3.94]]}}, "density": {"method": "The volume that VASP's r²SCAN+rVV10 gave after the learned potential's quench.", "known_error": "It was about 4% under the measured density in 32 chalcogenide glasses and films.", "g_per_cm3": 4.28}, "thermal_conductivity": {"method": "Calculated by the harmonic theory of Allen and Feldman, in r²SCAN+rVV10 without spin, by our plane-wave PAW DFT code. That relaxed the cell's atoms again at its volume, to 0.003 eV/Å, and found its force constants by perturbation theory, at 420 eV and Γ. They were interpolated to 4×4×4 wavevectors. The long-ranged forces of the Born charges are left out in this cell, where the filled and empty levels at that k-point, which may be a defect's, lie within 0.5 eV, and the levels there are smeared by 0.05 eV. A mode's diffusivity sums its couplings to the others by the heat flux, and we gave that sum's delta function a Gaussian's standard deviation of 0.49 meV, which is four spacings of the lower half of the modes. The modes have Bose–Einstein statistics, and the structure is frozen at every temperature. Anharmonicity, the long free paths of sound waves, any electrons' heat and a film's interfaces are left out.", "known_error": "It usually reads low, and it failed its check on changes. For about 35 chalcogenide glasses and films at room temperature, it gave a median of about 0.75 of the measured value, and 0.6 to 1.15 for eight in ten. Most bulk selenides read about 0.7, as did Ge₂Sb₂Te₅, the best-measured film, while one laboratory's films and two Te-rich glasses mostly read high. It followed the changes among bulk Ge–Ga–Se glasses, but among like tellurides it did worse than assuming none. Other temperatures are unchecked, and many such glasses soften or crystallise below 600 K.", "at_300_k_w_per_m_k": 0.225, "along_x_y_and_z_at_300_k_w_per_m_k": [0.208, 0.218, 0.249], "by_temperature_w_per_m_k": {"100 K": 0.191, "150 K": 0.209, "200 K": 0.218, "250 K": 0.222, "300 K": 0.225, "400 K": 0.228, "500 K": 0.229, "600 K": 0.23}}, "run_times": ["r²SCAN+rVV10 relaxation, perturbation theory and Allen–Feldman sums in our DFT code (100 atoms): 875 s on 16 vCPUs (AMD EPYC)."]}